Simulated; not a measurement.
{"formula": "SrAu2Sn2", "space_group": "C2/m", "property": "Mössbauer parameters", "of": {"nucleus": "197Au"}, "method": {"name": "r²SCAN", "program": "dft", "known_error": "Those of linear gold(I) were 11 to 38% too small, and those of square-planar gold(III) up to 1.9 mm/s off, most of all where the measured one is near zero."}, "notes": ["Spin–orbit coupling is left out, which can move the gradients at and beside Au and Sn. In our tests it moved some heavy elements' by next to nothing, and Bi's in Bi₂Se₃ by over half.", "Where the asymmetry is near 1, the signs and Vzz's axis say little.", "The line was fitted to shifts from −1.47 to +2.45 mm/s, so one outside that range may be further off."], "caution": "The crystal's structure or ground state is in some doubt; see the notes after the results.", "structure": {"cell": {"a": 6.757, "b": 6.912, "c": 6.276, "beta": 119.43}, "sites": [["Sr", "2a", 0, 0, 0], ["Au", "4h", 0, 0.21, 0.5], ["Sn", "4i", 0.4021, 0, 0.7366]], "relaxed_in": "r²SCAN", "starting_structure": "a calculated one from the Alexandria database"}, "values": {"sites": {"Au": {"isomer_shift_mm_per_s": null, "quadrupole_splitting_mm_per_s": 0.95, "Vzz_1e21_V_per_m2": 7.75, "asymmetry": 0.99}}}, "ground_state": {"method": "r²SCAN", "program": "dft", "energy_above_hull_meV_per_atom": 28, "magnetic_order": "none"}, "notes_on_the_results": {"notes": ["The parameters are for atoms at rest. Velocities are for the γ ray of 77.3 keV. The splitting has the sign of eQVzz, for the ground level's tabulated quadrupole moment Q of +547 mb (Stone, IAEA, INDC(NDS)-0833, 2021).", "At Au the isomer shift comes out as +2.74 mm/s.", "At Au the asymmetry is so near 1 that the quadrupole splitting and Vzz have no sign.", "By Löwdin's projections in the DFT code, Au's d orbitals hold 9.66 electrons, and dxy + dx²−y² − (dxz + dyz)/2 − dz² is −0.01, with z along the axis of Vzz. These counts move charge from anions to cations, so they compare only between sites with like neighbours, and to about 0.03 electron. A positive imbalance makes Vzz more positive, but uneven p orbitals, which aren't counted, often outweigh it.", "The isomer shift is against a source in Pt, from the density at the nucleus by a straight line that is fitted to the measured shifts of 12 sites. It misses those by nearly a fifth of their range, so the shift isn't given as a value.", "The remaining notes are on the crystal's structure and ground state.", "The crystal lies 28 meV per atom above another structure of this formula, one from the Materials Project in space group P4/nmm."]}, "run_times": {"this_property": ["r²SCAN single point with electric field gradients (5 atoms, 3,120 k-points): 1.8 min on 4 vCPUs (Intel Xeon).", "r²SCAN single point with electric field gradients on a coarser k-mesh as a check (5 atoms, 1,690 k-points): 87 s on 4 vCPUs (Intel Xeon).", "r²SCAN single point (5 atoms, 800 k-points): 53 s on 4 vCPUs (Intel Xeon).", "Together these used 17 vCPU-minutes."]}}